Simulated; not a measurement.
{"formula": "SrMg2N2", "space_group": "P-3m1", "property": "point defect", "of": {"defect": "Mg on Sr's site"}, "method": {"name": "DD-RSH-CAM supercell at one k-point, with the atoms held where r²SCAN left them after a search in PBEsol, and corrected for its size", "program": "VASP 6.6.1, with our DFT code for the band gap and the permittivities, and pydefect 0.10.1 for the correction", "known_error": "This sort of defect wasn't checked systematically, but donors' levels deeper than 0.1 eV were 0.4 eV from measured ones on average, and anion vacancies' 0.2 eV."}, "notes": ["Charges from +2 to −2 were calculated, in a supercell of 60 atoms whose images lie 9.6 Å apart. There, at one mean-value k-point, away from Γ, VASP relaxed 16 defect structures with PBEsol, and then, with r²SCAN, the best at each charge that the defect held. A relaxation stops, often at its first step in the second functional, once it is predicted to gain under 4 meV more in the first or 8 meV in the second, and that gain is counted. One that runs out of steps may have up to 50 meV left. The size correction (after Kumagai and Oba) uses a static permittivity of 14.4 to 19.1 by axis.", "An electron that might trap itself beside it wasn't sought. Places off the site weren't searched at a charge of 0, and so small an ion may lie lower at one. Only the nearest neighbours are listed, so longer bonds may be left out.", "The remaining notes are on the crystal's structure and ground state.", "The gap in r²SCAN is typically 20 to 30% too narrow, by our tests."], "values": {"host_band_gap_eV": 3.33, "stable_charges": [0], "transition_levels": []}, "structure": {"cell": {"a": 3.612, "c": 6.346}, "sites": [["Sr", "1a", 0, 0, 0], ["Mg", "2d", "1/3", "2/3", 0.3694], ["N", "2d", "1/3", "2/3", 0.7195]], "relaxed_in": "r²SCAN", "starting_structure": "a calculated one from the Materials Project"}, "ground_state": {"method": "r²SCAN", "program": "our DFT code", "energy_above_hull_meV_per_atom": 0, "magnetic_order": "none"}, "notes_on_the_results": {"notes": ["VASP then ran DD-RSH-CAM on three of the defect's structures and on the perfect cell, with the atoms held. Those are the states that were stable in r²SCAN or might become so, and the hybrid hasn't tested any other charge. The valence-band top is the perfect cell's highest level, moved by r²SCAN's step from its k-point to the true top, and the gap of 3.3 eV is DD-RSH-CAM's by our DFT code. DD-RSH-CAM's share of exact exchange falls from 100% at short range to 19% at long range, which is the inverse of the crystal's electronic permittivity, and is half way between at 0.4 Å.", "The defect is neutral at every Fermi level, with no level found in the gap. No positive state was found to be stable in the gap (though +2 misses by only 0.01 eV). No negative state was found to be stable in the gap (though the crossing (0/−1) lies only 0.25 eV inside the conduction band).", "Counting from the valence-band top, the study from r²SCAN's energies, in HSE06's gap of 2.9 eV, has no level in the gap.", "At a charge of 0, it has 3 N at 2.24 to 2.27 Å and 3 Mg at 2.73 Å, where Sr had 6 N at 2.74 Å and 6 Mg at 3.14 Å (of which 3 Mg are now 3.55 Å away and 3 N are now 3.25 Å away), and lies 0.7 Å off the site."]}, "run_times": {"this_property": ["Our DFT code, r²SCAN DFPT permittivity and Born charges with their ground state (5 atoms, 243 k-points, further k-points of its own for the field's response): 14 s on 4 vCPUs (AMD EPYC).", "Our DFT code, RPA@r²SCAN dielectric matrix at one q-point with its ground state (5 atoms, 9 k-points, 643 empty bands, 150 eV screening cutoff): 5 s on 4 vCPUs (AMD EPYC).", "Our DFT code, DD-RSH-CAM single point (5 atoms, 196 k-points): 11 s on 16 vCPUs (AMD EPYC).", "Our DFT code, DD-RSH-CAM's screened stand-in single point with band energies (5 atoms, 196 k-points, bands at 3 k-points): 21 s on 16 vCPUs (AMD EPYC).", "Our DFT code, r²SCAN single point (5 atoms, 196 k-points): 7 s on 4 vCPUs (Intel Xeon).", "Our DFT code, HSE06 single point with band energies (5 atoms, 196 k-points, bands at 3 k-points): 18 s on 16 vCPUs (AMD EPYC).", "Our DFT code, r²SCAN single point with band energies (5 atoms, 288 k-points, bands at 4 k-points): 7 s on 4 vCPUs (Intel Xeon).", "Our DFT code, r²SCAN DFPT Γ-point phonons, permittivity and Born charges with their ground state (5 atoms, 243 k-points, further k-points of its own for the field's response): 26 s on 4 vCPUs (AMD EPYC).", "pydefect, finite-size charge corrections, 23 runs: 2 to 4 s each on 4 vCPUs (AMD EPYC), summing to 60 s.", "Its runs, timed or not, include those on the perfect crystal, and the semilocal search for the defect's structures."]}}